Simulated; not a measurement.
{"formula": "CaMnF5", "space_group": "C2/c", "property": "band gap", "method": {"name": "HSE06, without phonons or spin–orbit coupling", "program": "dft", "known_error": "In our tests on 44 magnetic insulators of 3d metals, HSE06 missed the measured gap, mostly an edge of absorption, by 0.7 eV on average, and was usually too wide."}, "notes": ["Excitations within a partly filled d shell can absorb light far below this gap.", "Coordinates of k are in the reciprocal axes of the conventional cell.", "The remaining notes are on the crystal's structure and ground state.", "r²SCAN+U can choose the wrong magnetic order, or give one to a crystal that really has none."], "values": {"band_gap_eV": 3.86, "gap_type": "indirect", "valence_top_at": "zone-boundary point k = (0.5, 0.5, −0.5)", "conduction_bottom_at": "zone-boundary point k = (1, 0, 0)", "least_direct_gap_eV": 4.0, "least_direct_gap_at": "zone-boundary point k = (1, 0, −0.5)", "sizes_of_the_largest_moments_within_atomic_spheres_μB": {"Mn": 3.26}}, "structure": {"cell": {"a": 9.009, "b": 6.376, "c": 7.877, "beta": 116.19}, "sites": [["Ca", "4e", 0, 0.4552, 0.25], ["Mn", "4a", 0, 0, 0], ["F", "4e", 0, 0.0946, 0.25], ["F", "8f", 0.0104, 0.2971, 0.9682], ["F", "8f", 0.2253, 0.0163, 0.6167]], "relaxed_in": "r²SCAN+U (U = 1.7 eV on Mn)", "starting_structure": "a calculated one from the Materials Project"}, "ground_state": {"method": "r²SCAN+U", "program": "dft", "energy_above_hull_meV_per_atom": 0, "band_gap_eV": 2.05, "magnetic_order": "antiferromagnetic"}, "run_times": {"this_property": ["HSE06 single point with band energies (14 atoms, 45 k-points, bands at 4 k-points, spin-polarised): 4.4 min on 16 vCPUs (AMD EPYC)."]}}